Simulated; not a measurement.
{"formula": "Ba2ThUS6", "space_group": "P2_1/c", "property": "relaxed structure and formation energy", "method": {"name": "r²SCAN+rVV10", "program": "dft", "known_error": "On compounds of Pa to Cm in our tests, with or without rVV10, it missed over 50 measured formation enthalpies by 0.07 to 0.08 eV per atom and 147 volumes by 2.2% on average. Its competing phases and elements may have used any of our builds. Put on one zero, their energies agreed within 0.13 meV per atom in nine of ten, but about one magnetic run in fifty ended in another state."}, "notes": ["A learned potential took the relaxation's first steps, and DFT finished it. No distortion of lower symmetry was looked for, except any that an order of spins or orbitals brings, so the crystal may be unstable against one.", "The values with spin–orbit coupling rest on a further run, with no atom moved and the spins started along c. All the others leave it out. With Pa to Cm we haven't tested the coupling's effect on the formation energy against measurement, and it can differ much between functionals and between programs.", "The hull is built from a list of measured and predicted phases of these elements, in the same method. Most of those were relaxed by a learned potential and then loosely by DFT, which in a few left the potential's cell as it was.", "In our tests the cohesive energies of Th to Cm missed by up to 1 eV per atom.", "A label such as S1 counts that element's sites, in the structure's order.", "The formation energy is relative to bcc Ba, fcc Th, α-U and orthorhombic S₈.", "Our list of phases has no other structure of this formula, so none was compared.", "A partly filled 5f shell has several states in r²SCAN, and a calculation can end in one that is up to 0.1 eV per atom above the lowest, with another gap and another ranking of the magnetic orders.", "The moments on uranium are the spins alone, without the orbital moment, which opposes the spin and is usually as large or larger. The real moments on uranium, and their order, may be quite different, or they may vanish.", "Thorium and uranium have no stable isotopes, so this crystal is radioactive.", "With spin–orbit coupling a gap in r²SCAN+rVV10 is usually too narrow, so it needn't be nearer the real one than the gap without.", "r²SCAN+rVV10 can choose the wrong magnetic order, or give one to a crystal that really has none."], "caution": "Some of these results are doubtful; see the notes after them.", "structure": {"cell": {"a": 7.252, "b": 7.61, "c": 12.705, "beta": 124.62}, "sites": [["Ba", "4e", 0.2706, 0.067, 0.7505], ["Th", "2a", 0, 0, 0], ["U", "2d", 0.5, 0, 0.5], ["S", "4e", 0.155, 0.0289, 0.2534], ["S", "4e", 0.2526, 0.698, 0.0517], ["S", "4e", 0.3576, 0.2023, 0.0509]], "relaxed_in": "r²SCAN+rVV10", "before_relaxation": {"source": "a calculated one from the Alexandria database", "space_group": "P2_1/c", "cell": {"a": 7.318, "b": 7.625, "c": 12.796, "beta": 124.71}, "sites": [["Ba", "4e", 0.2687, 0.0626, 0.7498], ["Th", "2a", 0, 0, 0], ["U", "2d", 0.5, 0, 0.5], ["S", "4e", 0.1599, 0.0273, 0.2537], ["S", "4e", 0.2559, 0.7013, 0.0497], ["S", "4e", 0.3524, 0.2069, 0.0503]]}}, "values": {"formation_energy_eV_per_atom": -2.24, "energy_above_hull_meV_per_atom": 37, "cohesive_energy_eV_per_atom": 5.77, "band_gap_eV": 0.79, "gap_is_direct": true, "least_direct_gap_eV": 0.79, "density_g_per_cm3": 5.39, "volume_Å3_per_atom": 28.85, "magnetic_order": "ferromagnetic", "kind_of_order_is_decided_in_this_method": false, "net_moment_μB_per_formula_unit": 2.0, "formation_energy_with_spin_orbit_eV_per_atom": -2.242, "band_gap_with_spin_orbit_eV": 0.63, "dimensions_of_bonding": 3, "is_polar": false, "nearest_neighbours_Å": {"U–S": 2.69, "Th–S": 2.75, "Ba–S": 3.14}, "neighbours": {"Ba": "8 S at 3.14 to 3.68 Å [1 more S at 4.26 Å]", "Th": "6 S (2 at 2.75, 2 at 2.76 and 2 at 2.77 Å) [ThS₆ octahedron]", "U": "6 S (4 at 2.69 and 2 at 2.72 Å) [US₆ octahedron]", "S1": "1 U at 2.69 Å, 1 Th at 2.75 Å and 2 Ba at 3.14 and 3.19 Å", "S2": "1 U at 2.69 Å, 1 Th at 2.77 Å and 3 Ba (1 at 3.18, 1 at 3.40 and 1 at 3.68 Å)", "S3": "1 U at 2.72 Å, 1 Th at 2.76 Å and 3 Ba (1 at 3.18, 1 at 3.42 and 1 at 3.65 Å)"}, "lowest_mixture_of_other_formulas": [{"formula": "Ba2US4", "space_group": "Pbam", "share_of_atoms": 0.467, "formation_energy_eV_per_atom": -2.22, "structure_is_from": "Alexandria"}, {"formula": "BaTh2S5", "space_group": "P2_1/c", "share_of_atoms": 0.4, "formation_energy_eV_per_atom": -2.423, "structure_is_from": "the Materials Project"}, {"formula": "BaU2S5", "space_group": "P2_1/c", "share_of_atoms": 0.133, "formation_energy_eV_per_atom": -2.038, "structure_is_from": "the Materials Project"}], "energy_above_that_mixture_meV_per_atom": 37}, "notes_on_the_results": {"notes": ["Through its 8 S, Ba shares faces with 1 Th and 1 U, edges with 4 Ba, 2 Th and 2 U, and corners with 6 Ba, 1 Th and 1 U. Through its 6 S, Th shares faces with 2 Ba, edges with 4 Ba, and corners with 2 Ba and 6 U. Through its 6 S, U shares faces with 2 Ba, edges with 4 Ba, and corners with 2 Ba and 6 Th.", "The magnetic order is undecided, since the lowest states are too close to rank with confidence. The spins lie 7.3 Å or more apart and hardly couple, so they would be paramagnetic at all but the lowest temperatures.", "The gap depends on the order: in r²SCAN+rVV10 and on the same k-points, another state, with opposed spins and no net moment, has a gap that is 0.09 eV wider.", "The band gap is direct, at the zone-boundary point k = (0.5, 0, 0). Both edges of the gap belong to the majority spin. r²SCAN puts the filled 5f levels of uranium too high and the empty ones too low, so the real gap may be much wider than r²SCAN's. Here k is in the reciprocal axes of the conventional cell.", "Spin–orbit coupling changes the gap by at most a third, and on average narrows the direct gaps by under a third of the least one, so the bands are taken not to be inverted by it."]}, "run_times": {"relaxation_and_ground_state": ["The learned potential PET-OMat, first guess at the structure, which DFT may not use (20 atoms): 10 s on 4 vCPUs (AMD EPYC).", "r²SCAN+rVV10 single point, 14 runs (spin-polarised): from 9 s (20 atoms, 24 k-points, light settings) to 2.2 min (40 atoms, 40 k-points) on 16 vCPUs, summing to 8.7 min.", "r²SCAN+rVV10 single point (20 atoms, 24 k-points, light settings): 24 s on 4 vCPUs (Intel Xeon).", "r²SCAN+rVV10 relaxation (20 atoms, 36 k-points, spin-polarised, 6 steps): 11 min on 16 vCPUs (Intel Xeon).", "r²SCAN+rVV10 single point with band energies, 4 runs (20 atoms, spin-polarised): from 34 s (24 k-points, bands at 15 k-points) to 99 s (80 k-points, bands at 97 k-points) on 16 vCPUs (Intel Xeon), summing to 4.8 min.", "r²SCAN+rVV10+SOC single point with band energies, 2 runs (20 atoms, 24 k-points): 33 s (bands at 15 k-points) and 1.8 min (with a search for the band edges over many further k-points) on 16 vCPUs.", "Together these used 7.1 vCPU-hours."]}}